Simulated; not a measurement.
{"formula": "InGa7N8", "space_group": "Cm", "property": "large polarons", "method": {"name": "r²SCAN, by Fröhlich's model and Feynman's solution of it, from the band masses, the Born charges and the vibrations at Γ", "program": "dft", "known_error": "In our tests on six simple semiconductors and halides, the electrons' coupling lay within 20% of the value that follows from measurements in five (listed by Devreese, arXiv:cond-mat/0004497) and was half of it in CuCl (whose measured phonon we took from memory), and holes, edges of d or f bands and compounds of Pb, Bi or Po weren't tested."}, "notes": ["Spin–orbit coupling is left out. Where the edge is made of the p, d or f levels of In, it can change a mass severalfold, and the other values change with the mass.", "Masses are in electron masses, at the polar phonons' energy from each band edge, and α is the Fröhlich coupling. The model leaves out short-range forces, which can trap a carrier whatever its α.", "The remaining notes are on the crystal's structure and ground state.", "The gap in r²SCAN is typically 20 to 30% too narrow, by our tests."], "values": {"electron_frohlich_coupling": 0.404, "electron_polaron_binding_meV": 36, "electron_polaron_mass_m_e": 0.18, "hole_frohlich_coupling": 1.18, "hole_polaron_binding_meV": 105, "hole_polaron_mass_m_e": 2.0, "mean_longitudinal_polar_phonon_meV": 88}, "structure": {"cell": {"a": 10.509, "b": 6.455, "c": 7.669, "beta": 133.15}, "sites": [["In", "2a", 0, 0, 0], ["Ga", "2a", 0.0865, 0, 0.6668], ["Ga", "2a", 0.501, 0, 0.0054], ["Ga", "2a", 0.578, 0, 0.6665], ["Ga", "4b", 0.2498, 0.2524, 0.5026], ["Ga", "4b", 0.3363, 0.2496, 0.1729], ["N", "2a", 0.2018, 0, 0.0009], ["N", "2a", 0.2747, 0, 0.6686], ["N", "2a", 0.69, 0, 0.0039], ["N", "2a", 0.7544, 0, 0.6489], ["N", "4b", 0.0246, 0.2636, 0.1807], ["N", "4b", 0.4376, 0.2522, 0.5038]], "relaxed_in": "r²SCAN", "starting_structure": "an ordered model of a disordered alloy, made by putting other elements into a structure from the Materials Project or the Crystallography Open Database and relaxing it with the learned potential PET-OMat"}, "ground_state": {"method": "r²SCAN", "program": "dft", "energy_above_hull_meV_per_atom": 30, "magnetic_order": "none"}, "notes_on_the_results": {"notes": ["ε∞ is 5.70 and ε₀ is 10.4, and 1/ε∞ − 1/ε₀, as a mean over directions, is 0.0790. The longitudinal polar modes that screen most lie at about 87 meV.", "Electrons: the conductivity mass is 0.17, and α uses ⟨√m⟩² = 0.17. Summed over the polar modes, α is 0.40, and with a mean phonon of 88 meV the length √(ħ/2mω) is 16.1 Å. The polaron is bound by 35.6 meV, and its mass is 0.18.", "Holes: the conductivity mass is 1.6, and α uses ⟨√m⟩² = 1.4, over 2 bands. Summed over the polar modes, α is 1.18, and with a mean phonon of 88 meV the length √(ħ/2mω) is 5.5 Å. That is only a few atomic spacings, so the model's values are rough. The polaron is bound by 105 meV, and its mass is 2.0. By direction and band, the masses run from about 0.53 to 2.4 or more, so one mass stands for them only roughly."]}, "run_times": {"this_property": ["r²SCAN DFPT Γ-point phonons, permittivity and Born charges with their ground state (16 atoms, 96 k-points, 336-point k-mesh for the density and further k-points of its own for the field's response): 2.1 min on 16 vCPUs (AMD EPYC).", "r²SCAN single point with band energies (16 atoms, 45 k-points, bands at 105 k-points): 10 s on 16 vCPUs (AMD EPYC).", "Together these used 36 vCPU-minutes."]}}